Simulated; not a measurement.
{"formula": "Cs2ReBr5Cl", "space_group": "I4mm", "property": "Bader charges", "method": {"name": "r²SCAN+rVV10, with Bader's analysis of the density", "program": "our DFT code", "known_error": "In our tests on over 100 crystals, our DFT code's and VASP's mean charges of an element differed by 0.01 e in the median, and by about 0.3 e at most, in perchlorates, where our DFT code's match a calculation with all the electrons."}, "notes": ["A Bader charge is not an oxidation state: in a salt it's usually smaller, and in an alloy it also counts how the atoms share the space.", "Our own script averages the atoms' charges, and gives any maximum of the density on a bond between two like atoms of a non-metal or metalloid to those atoms.", "The values leave out spin–orbit coupling.", "The remaining notes are on the crystal's structure and ground state.", "Without a U, the gap in r²SCAN+rVV10 of a compound with moments on an open d shell can be several times too narrow.", "With spin–orbit coupling a gap in r²SCAN+rVV10 is usually too narrow, so it needn't be nearer the real one than the gap without.", "The magnetic orders were compared without spin–orbit coupling, which is strong on Re, and can change which is lowest.", "r²SCAN+rVV10 can choose the wrong magnetic order, or give one to a crystal that really has none."], "structure": {"cell": {"a": 7.463, "c": 10.616}, "sites": [["Cs", "4b", 0, 0.5, 0], ["Re", "2a", 0, 0, 0.2508], ["Br", "2a", 0, 0, 0.0131], ["Br", "8c", 0.2392, 0.2392, 0.2503], ["Cl", "2a", 0, 0, 0.474]], "relaxed_in": "r²SCAN+rVV10", "starting_structure": "a calculated one from the Alexandria database"}, "values": {"mean_charges_e": {"Cs": 0.85, "Re": 1.54, "Br": -0.53, "Cl": -0.6}, "mean_basin_volumes_Å3": {"Cs": 36.2, "Re": 14.7, "Br": 35.3, "Cl": 31.3}}, "ground_state": {"method": "r²SCAN+rVV10", "program": "our DFT code", "energy_above_hull_meV_per_atom": 3, "magnetic_order": "antiferromagnetic"}, "run_times": {"this_property": ["Our DFT code, r²SCAN+rVV10 single point with Bader charges (18 atoms, 64 k-points, spin-polarised): 54 s on 16 vCPUs (Intel Xeon)."]}}